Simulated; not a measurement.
{"formula": "CaMn3O5", "space_group": "P2_1/m", "property": "electric field gradients and quadrupole couplings", "method": {"name": "r²SCAN+U (U = 1.7 eV on Mn)", "program": "dft", "known_error": "In our tests on 74 crystals, none a known magnet or with a U, 83 quadrupole couplings lay typically 10% from the measured ones, but small ones can be far off, and in four salts with nearly degenerate d orbitals Fe's Mössbauer splittings were mostly 1.6 to 3 times too large."}, "notes": ["The gradients are for atoms at rest. Vzz is the tensor's principal value of largest size. A coupling is the size of eQVzz/h, for the isotope's tabulated quadrupole moment Q (Stone, IAEA, INDC(NDS)-0833, 2021). A site's number counts its element's sites in the structure's order.", "The gradients are those of the magnetic state, whose order, uneven filling of the orbitals or slight distortion can give a site a gradient or an asymmetry that the structure's symmetry forbids. Where it makes a site's atoms differ, the largest is given. An NQR line leaves out the hyperfine field of that order, which would split it.", "The remaining notes are on the crystal's structure and ground state.", "In our tests on oxides, the gap in r²SCAN with a U missed measured ones by 0.5 eV on average, and was about as often too wide as too narrow.", "r²SCAN+U can choose the wrong magnetic order, or give one to a crystal that really has none.", "With a U, an order of the d orbitals can distort a crystal far more than it really does."], "caution": "Some of these results are doubtful; see the notes after them.", "structure": {"cell": {"a": 3.13, "b": 12.531, "c": 5.258, "beta": 106.34}, "sites": [["Ca", "2e", 0.4585, 0.25, 0.9389], ["Mn", "2a", 0, 0, 0], ["Mn", "4f", 0.2892, 0.6085, 0.5482], ["O", "2e", 0.8017, 0.25, 0.6025], ["O", "4f", 0.0547, 0.1342, 0.1735], ["O", "4f", 0.4336, 0.0464, 0.7313]], "relaxed_in": "r²SCAN+U (U = 1.7 eV on Mn)", "starting_structure": "a calculated one from the Open Quantum Materials Database"}, "values": {"sites": {"Ca": {"Vzz_1e21_V_per_m2": 2.78, "asymmetry": 0.49, "isotope": "43Ca", "quadrupole_coupling_size_MHz": 2.75, "highest_NQR_line_MHz": 0.574}, "Mn1": {"Vzz_1e21_V_per_m2": -4.12, "asymmetry": 0.26, "Vzz_axis": "towards a neighbouring O", "isotope": "55Mn", "quadrupole_coupling_size_MHz": 32.9, "highest_NQR_line_MHz": 9.73}, "Mn2": {"Vzz_1e21_V_per_m2": 2.88, "asymmetry": 0.17, "Vzz_axis": "at 88° to its shortest bond (to O)", "isotope": "55Mn", "quadrupole_coupling_size_MHz": 23.0, "highest_NQR_line_MHz": 6.84}, "O1": {"Vzz_1e21_V_per_m2": 9.67, "asymmetry": 0.31, "isotope": "17O", "quadrupole_coupling_size_MHz": 5.98, "highest_NQR_line_MHz": 1.76}, "O2": {"Vzz_1e21_V_per_m2": 2.75, "asymmetry": 0.91, "isotope": "17O", "quadrupole_coupling_size_MHz": 1.7, "highest_NQR_line_MHz": 0.457}, "O3": {"Vzz_1e21_V_per_m2": -3.71, "asymmetry": 0.28, "isotope": "17O", "quadrupole_coupling_size_MHz": 2.3, "highest_NQR_line_MHz": 0.678}}}, "ground_state": {"method": "r²SCAN+U", "program": "dft", "energy_above_hull_meV_per_atom": 33, "magnetic_order": "antiferromagnetic"}, "notes_on_the_results": {"notes": ["By Löwdin's projections, Mn1's d orbitals hold 5.07 electrons, and dxy + dx²−y² − (dxz + dyz)/2 − dz² is +0.20, with z along the axis of Vzz; Mn2's d orbitals hold 5.14 electrons, and dxy + dx²−y² − (dxz + dyz)/2 − dz² is −0.13, with z along the axis of Vzz. These counts move charge from anions to cations, so they compare only between sites with like neighbours, and to about 0.03 electron. A positive imbalance makes Vzz more positive, but uneven p orbitals, which aren't counted, often outweigh it.", "Where the asymmetry is near 1, Vzz's sign and axis say little.", "The remaining notes are on the crystal's structure and ground state.", "The crystal's relaxation began in space group Cmcm with 18 atoms in the primitive cell, and didn't keep that symmetry.", "Against the structure on which the magnetic orders were first compared, the lowest one's relaxation strains the crystal by up to 1.2% and shifts atoms by up to 0.22 Å.", "The electrons with a U may settle in several states, and this is the lowest that a search found in this cell."]}, "run_times": {"this_property": ["r²SCAN+U single point with electric field gradients, 2 runs (36 atoms, spin-polarised): 55 s (144 k-points) and 84 s (240 k-points) on 16 vCPUs (AMD EPYC).", "r²SCAN+U single point (36 atoms, 240 k-points, spin-polarised): 1.7 min on 16 vCPUs (AMD EPYC).", "Together these used 65 vCPU-minutes."]}}